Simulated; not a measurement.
{"formula": "Li2RuTeO6", "space_group": "Pnn2", "property": "Mössbauer parameters", "of": {"nucleus": "99Ru"}, "method": {"name": "r²SCAN", "program": "dft", "known_error": "In our tests its isomer shifts missed 11 measured ones by 0.06 mm/s on average, of a range of 1.9."}, "notes": ["The parameters are for atoms at rest. Velocities are for the γ ray of 89.4 keV. The coupling is eQVzz, for the excited level's tabulated quadrupole moment Q of +231 mb (Stone, IAEA, INDC(NDS)-0833, 2021).", "The hyperfine field rests on the calculated magnetic order, leaves out its orbital and dipolar parts, which can be as large, and isn't given as a value. In our tests on two oxides, with parallel spins, it was 0.9 and 2.9 times the measured one.", "The isomer shift is against Ru metal, from the density at the nucleus by a straight line that is fitted to the measured shifts of 11 sites. Four of those are complex ions, which we calculated in salts of our own choice. We haven't compared this nucleus's calculated couplings with measured ones.", "Spin–orbit coupling is left out, which can move the gradients at and beside Te. In our tests it moved some heavy elements' by next to nothing, and Bi's in Bi₂Se₃ by over half.", "The gradients are those of the magnetic state, whose order, uneven filling of the orbitals or slight distortion can give a site a gradient or an asymmetry that the structure's symmetry forbids.", "The gradient at Ru depends on how its open d shell is filled, which spin–orbit coupling, left out here, can change. In our tests on four salts of Fe with nearly degenerate d orbitals, the splittings were mostly 1.6 to 3 times too large.", "The remaining notes are on the crystal's structure and ground state.", "The magnetic orders were compared without spin–orbit coupling, which is strong on Ru, and can change which is lowest.", "r²SCAN can choose the wrong magnetic order, or give one to a crystal that really has none."], "caution": "The crystal's structure or ground state is in some doubt; see the notes after the results.", "values": {"sites": {"Ru": {"isomer_shift_mm_per_s": -0.24, "quadrupole_coupling_mm_per_s": 1.38, "Vzz_1e21_V_per_m2": 17.9, "asymmetry": 0.33, "Vzz_axis": "towards a neighbouring O", "contact_hyperfine_field_T": null}}}, "structure": {"cell": {"a": 4.838, "b": 5.17, "c": 8.36}, "sites": [["Li", "2a", 0, 0, 0], ["Li", "2b", 0, 0.5, 0.3937], ["Ru", "2a", 0, 0, 0.6018], ["Te", "2b", 0, 0.5, 0.7886], ["O", "4c", 0.204, 0.3337, 0.6131], ["O", "4c", 0.2062, 0.8232, 0.7758], ["O", "4c", 0.2458, 0.3386, 0.9423]], "relaxed_in": "r²SCAN", "starting_structure": "a calculated one from the Open Quantum Materials Database"}, "ground_state": {"method": "r²SCAN", "program": "dft", "energy_above_hull_meV_per_atom": 19, "magnetic_order": "ferromagnetic", "kind_of_order_is_decided_in_this_method": false}, "notes_on_the_results": {"notes": ["At Ru the calculation gives a contact hyperfine field of −36.1 T, counted as positive along the crystal's net spin moment.", "By Löwdin's projections, Ru's d orbitals hold 6.15 electrons, and dxy + dx²−y² − (dxz + dyz)/2 − dz² is +0.52, with z along the axis of Vzz. These counts move charge from anions to cations, so they compare only between sites with like neighbours, and to about 0.03 electron. A positive imbalance makes Vzz more positive, but uneven p orbitals, which aren't counted, often outweigh it.", "The remaining notes are on the crystal's structure and ground state.", "The magnetic order is undecided, since an order that lay near or below parallel spins in rougher runs has no final run on this structure.", "A distortion to a lower symmetry strains the crystal by up to 0.8% and shifts atoms by up to 0.06 Å, which is averaged out in the structure that is given.", "Without a U, the gap in r²SCAN of a compound with moments on an open d shell can be several times too narrow."]}, "run_times": {"this_property": ["r²SCAN single point with electric field gradients (40 atoms, 108 k-points, spin-polarised): 2.5 min on 16 vCPUs (Intel Xeon).", "r²SCAN single point (40 atoms, 108 k-points, spin-polarised): 3.5 min on 16 vCPUs (Intel Xeon).", "Together these used 95 vCPU-minutes."]}}